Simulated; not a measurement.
{"formula": "YInO3", "space_group": "P6_3cm", "property": "relaxed structure and ground state", "method": {"name": "revPBE+D3", "program": "dft", "in_general": "The crystal is relaxed with density functional theory in a plane-wave PAW code, using revPBE+D3, with spin. That is revPBE, a GGA functional, with the D3(BJ) correction for dispersion forces. DFT starts from a learned potential's guess (PET-MAD or PET-OMat) where that lies near the starting structure, and from the starting structure too where the guess goes far. A few collinear magnetic orders are tried wherever a moment survives, and the relaxation keeps the starting symmetry unless such an order lowers it. All this is at 0 K, for perfectly ordered crystals, without zero-point energy, spin–orbit coupling or a Hubbard U."}, "structure": {"cell": {"a": 6.306, "c": 12.324}, "sites": [["Y", "2a", 0, 0, 0], ["Y", "4b", "1/3", "2/3", 0.0354], ["In", "6c", 0.3334, 0, 0.2701], ["O", "2a", 0, 0, 0.3037], ["O", "4b", "1/3", "2/3", 0.2401], ["O", "6c", 0.3045, 0, 0.0982], ["O", "6c", 0.3642, 0, 0.4399]], "relaxed_in": "revPBE+D3", "starting_structure": "a measured one from the Crystallography Open Database", "before_relaxation": {"space_group": "P6_3cm", "cell": {"a": 6.26, "c": 12.249}, "sites": [["Y", "2a", 0, 0, 0], ["Y", "4b", "1/3", "2/3", 0.0312], ["In", "6c", 0.334, 0, 0.2664], ["O", "2a", 0, 0, 0.2803], ["O", "4b", "1/3", "2/3", 0.2344], ["O", "6c", 0.309, 0, 0.0966], ["O", "6c", 0.3679, 0, 0.4361]]}}, "values": {"volume_Å3_per_atom": 14.15, "density_g_per_cm3": 5.91, "formation_energy_eV_per_atom": -2.567, "band_gap_eV": 2.21, "least_direct_gap_eV": 2.37, "magnetic_order": "none"}, "measured": ["Measured at an unlisted temperature: a = 6.260 Å and c = 12.249 Å (Pistorius and Kruger, Journal of Inorganic and Nuclear Chemistry 38, 1471, 1976; COD 4031663). The relaxed volume is 2.1% larger. In the measured cell, the relaxed fractional coordinates put every atom within 0.23 Å of its measured place."], "notes_on_the_results": {"notes": ["Relaxed YInO₃: space group P6_3cm, 30 atoms in the primitive cell, 14.15 Å³ per atom, 5.91 g/cm³", "Neighbours: Y1 and Y2 have 7 O at 2.27 to 2.52 Å. In has 5 O (1 at 2.10, 3 at 2.13 and 1 at 2.14 Å) [InO₅ trigonal bipyramid]. O1 and O2 have 3 In at 2.13 to 2.14 Å and 1 Y at 2.42 to 2.52 Å. O3 and O4 have 1 In at 2.10 to 2.13 Å and 3 Y at 2.27 to 2.41 Å. The shortest Y–In distance is 3.53 Å, In–In 3.64 Å and Y–Y 3.64 Å.", "DFT ends in this structure both from the starting structure and from a learned potential's guess.", "Formation energy: −2.567 eV per atom, from hcp Y (space group P6_3/mmc), fcc In (space group Fm-3m, not its usual form) and O₂ molecules.", "Magnetism: no moments survive from a start with parallel spins.", "Band gap (revPBE+D3): 2.21 eV, indirect, from a point near k = (0.38, 0, 0) to Γ. The least direct gap is 2.37 eV, at Γ. Here k is in the reciprocal axes of the conventional cell."]}, "run_times": {"this_calculation": ["revPBE+D3 single point, 3 runs (30 atoms): from 24 s (32 k-points, spin-polarised) to 25 s (108 k-points) on 4 vCPUs (AMD EPYC), summing to 74 s.", "revPBE+D3 relaxation, 2 runs (30 atoms, 32 k-points, 5 steps): 27 to 40 s each on 4 vCPUs (AMD EPYC).", "revPBE+D3 single point with band energies (30 atoms, 32 k-points, bands at 40 k-points): 21 s on 16 vCPUs (Intel Xeon).", "revPBE+D3 single point with band energies (30 atoms, 32 k-points, bands at 13 k-points): 14 s on 4 vCPUs (AMD EPYC).", "s-dftd3, D3 dispersion energies at several volumes (30 atoms): 1 s on 4 vCPUs (Intel Xeon).", "Together these used 16 vCPU-minutes."]}}